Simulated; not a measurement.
{"formula": "Zr3Pd4Zn4", "space_group": "Immm", "property": "Bader charges", "method": {"name": "r²SCAN, with Bader's analysis of the density", "program": "our DFT code", "known_error": "In our tests on over 100 crystals, our DFT code's and VASP's mean charges of an element differed by 0.01 e in the median, and by about 0.3 e at most, in perchlorates, where our DFT code's match a calculation with all the electrons."}, "notes": ["Sites are numbered by element in the order of the structure's list, and are given only where an element's atoms differ by 0.05 e or more.", "A Bader charge is not an oxidation state: in a salt it's usually smaller, and in an alloy it also counts how the atoms share the space.", "Our own script averages the atoms' charges, and gives any maximum of the density on a bond between two like atoms of a non-metal or metalloid to those atoms.", "Electrons between the atoms, as in an electride, count as an atom's unless the density has a maximum there."], "values": {"mean_charges_e": {"Zr": 1.39, "Pd": -1.01, "Zn": -0.04}, "charges_of_unlike_sites_e": {"Zn1": 0.14, "Zn2": -0.21}, "mean_basin_volumes_Å3": {"Zr": 14.6, "Pd": 19.6, "Zn": 14.4}}, "structure": {"cell": {"a": 2.893, "b": 4.404, "c": 28.269}, "sites": [["Zr", "2a", 0, 0, 0], ["Zr", "4j", 0.5, 0, 0.36], ["Pd", "4i", 0, 0, 0.4514], ["Pd", "4j", 0.5, 0, 0.1847], ["Zn", "4i", 0, 0, 0.2634], ["Zn", "4j", 0.5, 0, 0.0931]], "relaxed_in": "r²SCAN", "starting_structure": "a calculated one from the Alexandria database"}, "ground_state": {"method": "r²SCAN", "program": "our DFT code", "energy_above_hull_meV_per_atom": 85, "magnetic_order": "none"}, "run_times": {"this_property": ["Our DFT code, r²SCAN single point with Bader charges (11 atoms, 480 k-points): 45 s on 4 vCPUs (AMD EPYC)."]}}